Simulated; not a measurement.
{"formula": "CaSn5Se6", "space_group": "C2/m", "property": "orbital make-up of the electronic states", "method": {"name": "r²SCAN+rVV10, with Löwdin's projections of the states", "program": "our DFT code", "known_error": "In our tests on 61 crystals, our DFT code and VASP agreed within 0.05 eV on a centre and 1 point on a share nine times in ten, but another choice of orbitals often changes a share by 10 to 60% of itself, and typically moves a centre by 0.1 eV, or by 0.3 for an early metal's d and 0.7 for a metal's p."}, "notes": ["Our DFT code projects the states on free atoms' orbitals, made orthogonal by Löwdin's method, and our own script averages over energy, so counts and shares are approximate.", "A shell's centre is the mean energy of the middle 80% of its filled states, over all its element's atoms, and its marks are the means around their 10% and 90% points. Its count includes its share of the bonds, so a formally empty shell has one too.", "Energies are from the valence-band top, and states are counted down to −17 eV. A shell may have gaps between its marks, so its centre is a mean and needn't be a level. Weight in a distant band can pull a mark far out, and the centre too.", "The shares of the highest filled and the lowest empty state are means over any states that are degenerate with them. Those within 0.3 eV can differ, since a flatter band nearby can outweigh that state.", "The rest of the states lies in shells that aren't named, such as most elements' outer s, or in no orbital, as between the atoms. Most metals' empty p shells aren't projected on, so their neighbours' counts and shares take in part of that weight.", "The empty d shell of Ca is projected on for the shares, and not for the counts.", "The d shell of Ca is wide enough to take in part of the neighbours' states, so its weight in the filled states can be too high.", "These states are calculated without spin–orbit coupling, which would split Se 4p and Sn 5p."], "caution": "The crystal's structure or ground state is in some doubt; see the notes after the results.", "structure": {"cell": {"a": 7.338, "b": 12.709, "c": 7.345, "beta": 109.46}, "sites": [["Ca", "2a", 0, 0, 0], ["Sn", "2d", 0, 0.5, 0.5], ["Sn", "4g", 0, 0.3305, 0], ["Sn", "4h", 0, 0.1631, 0.5], ["Se", "4i", 0.2458, 0, 0.7501], ["Se", "8j", 0.2461, 0.1648, 0.2457]], "relaxed_in": "r²SCAN+rVV10", "starting_structure": "a calculated one from the Alexandria database"}, "values": {"filled_shells": {"Sn 5s": {"electrons_per_atom": 1.9, "centre_eV": -6.26, "lower_mark_eV": -9.1, "upper_mark_eV": -1.1}, "Sn 5p": {"electrons_per_atom": 1.7, "centre_eV": null, "lower_mark_eV": null, "upper_mark_eV": -1.8}, "Se 4p": {"electrons_per_atom": 4.7, "centre_eV": -3.36, "lower_mark_eV": -6.4, "upper_mark_eV": -1.4}}, "shares_within_0.3_eV_of_the_valence_band_top_percent": {"Se 4p": 45, "Sn 5s": 30, "Sn 5p": 15, "Ca 3d": 5, "the rest": 6}, "shares_within_0.3_eV_of_the_conduction_band_bottom_percent": {"Sn 5p": 69, "Se 4p": 8, "Sn 5s": 2, "the rest": 20}, "shares_of_the_highest_filled_state_percent": {"Se 4p": 46, "Sn 5s": 31, "Sn 5p": 10, "Ca 3d": 7, "the rest": 6}, "shares_of_the_lowest_empty_state_percent": {"Sn 5p": 76, "Se 4p": 2, "the rest": 22}}, "ground_state": {"method": "r²SCAN+rVV10", "program": "our DFT code", "energy_above_hull_meV_per_atom": 54, "magnetic_order": "none"}, "notes_on_the_results": {"notes": ["Part of Sn 5p lies far down, among the s bands, which pull its lower mark down to −13.0 eV, and can pull its centre too, which comes out at −4.72 eV, so neither is given as a value.", "The remaining notes are on the crystal's structure and ground state.", "In r²SCAN+rVV10, a gap as narrow as this crystal's is often half the real one, or less."]}, "run_times": {"this_property": ["Our DFT code, r²SCAN+rVV10 single point with density of states, 2 runs (12 atoms, 5×5×5 k-mesh, 648-point k-mesh for the density of states): 36 to 41 s each on 16 vCPUs (AMD EPYC).", "Of these, the runs added for the analysis of the shells (methods run: r²SCAN+rVV10) used 11 vCPU-minutes.", "Of these, the runs added for the analysis of the band edges (methods run: r²SCAN+rVV10) used 9.6 vCPU-minutes.", "A calculation may also rest on runs that weren't added for it."]}}